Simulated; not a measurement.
{"formula": "Cu4O(PO4)2", "space_group": "P-1", "property": "electronic permittivity and Born charges", "method": {"name": "HSE06 perturbation theory, with the ions held, on the structure from r²SCAN, in its magnetic order", "program": "dft", "known_error": "In our tests of HSE06 on 15 magnetic insulators, beside four in which it gave no value or didn't finish, the electronic permittivity was typically 6% from the measured one, and no crystal's mean error was much over 10%, except in two compounds of Eu, whose values were 20 and 51% too high."}, "notes": ["The indices and the reflectance, at normal incidence, hold well below the gap and above the vibrations, and the polarisability is by Clausius and Mossotti's relation. A single permittivity is a mean over directions, and the single index and the reflectance follow from the mean electronic permittivity. The principal indices are listed lowest first, and the birefringence is their spread.", "Tensors have x along a and y in the plane of a and b, and a Born tensor is that of the atom at its site's listed position, with a row for each direction of the field. An element's sites are numbered in the structure's order.", "The structure's stability wasn't tested in HSE06.", "The remaining notes are on the crystal's structure and ground state.", "r²SCAN can choose the wrong magnetic order, or give one to a crystal that really has none."], "caution": "Some of these results are doubtful; see the notes after them.", "structure": {"cell": {"a": 6.252, "b": 7.567, "c": 8.038, "alpha": 99.77, "beta": 112.16, "gamma": 97.9}, "sites": [["Cu", "2i", 0.0898, 0.3778, 0.2393], ["Cu", "2i", 0.1494, 0.8815, 0.5876], ["Cu", "2i", 0.3434, 0.8253, 0.0635], ["Cu", "2i", 0.3876, 0.6076, 0.7601], ["P", "2i", 0.1281, 0.239, 0.8481], ["P", "2i", 0.5003, 0.284, 0.5777], ["O", "2i", 0.0131, 0.0856, 0.6656], ["O", "2i", 0.0203, 0.7735, 0.0372], ["O", "2i", 0.1488, 0.4296, 0.8065], ["O", "2i", 0.2016, 0.776, 0.7971], ["O", "2i", 0.2476, 0.2925, 0.4628], ["O", "2i", 0.3488, 0.7199, 0.537], ["O", "2i", 0.3715, 0.2078, 0.9704], ["O", "2i", 0.383, 0.5312, 0.2641], ["O", "2i", 0.4914, 0.8756, 0.328]], "relaxed_in": "r²SCAN", "starting_structure": "a measured one from the Crystallography Open Database"}, "values": {"electronic_permittivity": 3.37, "refractive_index": 1.84, "principal_refractive_indices": [1.763, 1.866, 1.879], "birefringence": 0.116, "reflectance_below_the_gap": 0.087, "electronic_polarisability_Å3_per_formula_unit": 17.9, "electronic_permittivity_tensor": [[3.53, -0.04, -0.02], [-0.04, 3.15, -0.11], [-0.02, -0.11, 3.45]], "born_charges_e": [{"site": "Cu1", "mean": 2.17, "tensor": [[2.48, 0.18, 0.33], [0.11, 1.84, -0.06], [0.35, 0.06, 2.18]]}, {"site": "Cu2", "mean": 2.31, "tensor": [[2.16, -0.19, 0], [-0.19, 2.48, -0.11], [-0.08, -0.19, 2.28]]}, {"site": "Cu3", "mean": 2.03, "tensor": [[2.35, 0.08, 0.04], [0.08, 1.24, -0.23], [0.06, -0.16, 2.49]]}, {"site": "Cu4", "mean": 2.11, "tensor": [[2.32, -0.19, -0.25], [-0.11, 1.95, -0.08], [-0.26, 0.05, 2.07]]}, {"site": "P1", "mean": 4.0, "tensor": [[4.02, -0.16, -0.22], [-0.09, 3.79, 0.18], [-0.16, 0.05, 4.18]]}, {"site": "P2", "mean": 3.75, "tensor": [[3.84, 0.14, -0.26], [-0.12, 3.58, 0.16], [-0.11, -0.61, 3.84]]}, {"site": "O1", "mean": -1.93, "tensor": [[-1.22, 0.27, 0.02], [0.37, -1.85, -0.73], [0.04, -0.61, -2.73]]}, {"site": "O2", "mean": -1.9, "tensor": [[-2.71, -0.29, 0.86], [-0.19, -1.05, 0], [0.71, 0.01, -1.92]]}, {"site": "O3", "mean": -1.85, "tensor": [[-1.57, -0.07, 0.04], [-0.05, -2.77, 0.26], [0.04, 0.29, -1.22]]}, {"site": "O4", "mean": -1.6, "tensor": [[-1.6, -0.07, 0.01], [-0.07, -1.41, 0.35], [-0.01, 0.21, -1.78]]}, {"site": "O5", "mean": -1.77, "tensor": [[-2.08, 0.17, -0.66], [0.16, -1.28, 0.23], [-0.78, 0.35, -1.94]]}, {"site": "O6", "mean": -1.85, "tensor": [[-2.36, 0.05, 0.87], [0.08, -1.32, 0.14], [0.86, 0.3, -1.86]]}, {"site": "O7", "mean": -1.89, "tensor": [[-2.5, 0.36, -0.78], [0.24, -1.27, 0.06], [-0.66, 0, -1.91]]}, {"site": "O8", "mean": -1.81, "tensor": [[-1.94, -0.03, -0.01], [0, -1.91, -0.62], [-0.01, -0.58, -1.58]]}, {"site": "O9", "mean": -1.77, "tensor": [[-1.2, -0.24, 0.01], [-0.22, -2.01, 0.45], [0, 0.8, -2.11]]}]}, "ground_state": {"method": "r²SCAN", "program": "dft", "energy_above_hull_meV_per_atom": 11, "magnetic_order": "antiferromagnetic"}, "notes_on_the_results": {"notes": ["Where the gap without exact exchange is narrow or closed, as it is here, HSE06's electronic permittivity can be far off.", "The remaining notes are on the crystal's structure and ground state.", "Without a U, the gap in r²SCAN of a compound with moments on an open d shell can be several times too narrow."]}, "run_times": {"this_property": ["HSE06 single point (60 atoms, 18 k-points, spin-polarised): 1.9 min on 16 vCPUs (AMD EPYC).", "HSE06 DFPT permittivity and Born charges with their ground state (60 atoms, 18 k-points, further k-points of its own for the field's response, spin-polarised): 1.9 h on 32 vCPUs (Intel Xeon).", "Together these used 62 vCPU-hours."]}}